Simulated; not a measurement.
{"formula": "Rb2KLiBr4", "space_group": "Imma", "property": "refractive index and optical absorption", "method": {"name": "r²SCAN+rVV10 by independent particles, moved to HSE06's gap, without excitons, local fields, phonons or spin–orbit coupling", "program": "dft", "known_error": "In our tests on 54 crystals with direct gaps over 1.2 eV, it missed the refractive index measured below the gap by 3% on average, while Abbe numbers were about a quarter too high, and absorption near the edge was often only half the measured."}, "notes": ["The onsets rest on HSE06's gap, which is too narrow in such halides, and leave out excitons, which lower a real edge and so take back part of that error. In our tests on five, that gap lay from 1.5 eV under the measured edge of absorption to 0.3 above it.", "The remaining notes are on the crystal's structure and ground state.", "The gap of a halide in r²SCAN+rVV10 is typically 25 to 35% too narrow, by our tests."], "caution": "Some of these results are doubtful; see the notes after them.", "values": {"refractive_index_at_long_wavelengths": 1.65, "electronic_permittivity": 2.72, "refractive_index_at_589_nm": 1.68, "refractive_index_at_589_nm_by_polarisation": {"along a": 1.68, "along b": 1.67, "along c": 1.68}, "birefringence_at_long_wavelengths": 0.002, "birefringence_at_589_nm": 0.002, "abbe_number": 37, "onset_of_direct_absorption_at_1_per_μm_eV": 5.37, "onset_above_band_gap_eV": 0.01, "onset_of_direct_absorption_at_10_per_μm_eV": 6.19, "direct_absorption_at_589_nm_per_μm": 0, "efficiency_of_an_ideal_solar_cell_0.5_μm_thick_by_direct_absorption_percent": 0.0}, "structure": {"cell": {"a": 9.183, "b": 9.121, "c": 12.868}, "sites": [["Rb", "4a", 0, 0, 0], ["Rb", "4c", 0.25, 0.25, 0.25], ["K", "4d", 0.25, 0.25, 0.75], ["Li", "4b", 0, 0, 0.5], ["Br", "8h", 0, 0.0087, 0.7248], ["Br", "8i", 0.2185, 0.25, 0.5038]], "relaxed_in": "r²SCAN+rVV10", "starting_structure": "a calculated one from the Alexandria database"}, "ground_state": {"method": "r²SCAN+rVV10", "program": "dft", "energy_above_hull_meV_per_atom": 67, "magnetic_order": "none"}, "notes_on_the_results": {"notes": ["Every transition is moved up by 0.63 eV, which makes the least direct gap 5.36 eV, as in HSE06. That is also its band gap.", "The transition across r²SCAN+rVV10's least direct gap, at Γ, is allowed: its Kane energy 2|p|²/m is 6.84 eV, as a mean over polarisations (7.5 along a, 6.3 along b and 6.7 along c). That is summed over the 3 transitions within about 0.03 eV of the lowest.", "Up to 12 eV, the mean ε₂, smoothed by 0.1 eV, has peaks of 3.9 at 8.0 eV and 4.0 at 10.4 eV.", "Spin–orbit coupling, which is left out, narrows the least direct gap by 0.17 eV, and may move the onsets by as much."]}, "run_times": {"this_property": ["HSE06 single point with band energies (16 atoms, 2×2×2 k-mesh, bands at 1 k-point): 12 s on 16 vCPUs (Intel Xeon).", "r²SCAN+rVV10 single point with independent-particle optics (16 atoms, 3×3×3 k-mesh, 151 bands, k·p interpolation between the k-points): 89 s on 4 vCPUs (Intel Xeon).", "r²SCAN+rVV10 single point with independent-particle optics (16 atoms, 3×3×3 k-mesh, 1 k-point for the optics, 50 empty bands): 56 s on 4 vCPUs (Intel Xeon).", "Together these used 13 vCPU-minutes."]}}